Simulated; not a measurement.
{"fragment": "CH2CHCHCH", "formula": "C4H5", "face": "Rh(100)", "about": "Part of a network of reactions for the thermal atomic layer deposition of Rh on itself. The slab was cut from the crystal at rev-vdW-DF2's lattice (a = 3.811 Å), and is 7.6 Å thick, with its lowest 60% of atoms held. In rev-vdW-DF2 its surface energy is 14% above that of the lowest face that was tried, (111). In rev-vdW-DF2's tests of this slab with Cl, CO and an adatom, a finer k-mesh than the energies' moved an energy of adsorption by up to 0.01 eV (0.6%), a wider cell (where the site was the same) by 0.007 eV (0.4%), and more held layers by 0.02 eV (1.1%), where the percentages are of those energies' mean size.", "method": "Plane-wave PAW DFT. rev-vdW-DF2 made the structures and vibrations, from starts that learned potentials proposed, and r²SCAN+rVV10, optB88-vdW and RPBE are single points on those structures. optB88-vdW is close kin to rev-vdW-DF2, so their agreement shows little, and RPBE has no dispersion, so it binds large fragments too weakly. A star marks what is adsorbed. Each fragment is alone in its cell on a clean face, where a film that grows is crowded and rough. Energies are electronic, with no zero-point energy unless they say so. The slab is Rh80, with its lowest 48 atoms held, in a cell of 1.16 nm² by 22.5 Å, with a dipole correction. Its k-mesh is 2×2 shifted for structures and 3×3 for energies, which are extrapolated from a Gaussian smearing of 0.2 eV. Each energy had a search for lower electronic states. rev-vdW-DF2's also tested for a magnet, and the other methods have spin only where it found one. Free molecules and solids were relaxed in rev-vdW-DF2 too, in cells and meshes of their own, and each method has one cutoff for them and the slab. Atoms count as bonded within 1.22 times the sum of their covalent radii plus 0.1 Å, and hollows of different stacking aren't told apart. Wavenumbers are with the slab held still, so by the reduced mass the stretch of a bond to one of its atoms is too low, by up to about half where that atom is much the lighter.", "search": "The learned potential PET-MAD relaxed 112 starts, which were made by docking it at random sites. It then tried 64 changes to the lowest. Another learned potential relaxed 144 more starts. DFT relaxed 5 of the proposed structures.", "known_errors": ["Against 9 binding energies of H, O and small molecules on Ru, Rh and Ir, derived from measurements, the mean absolute error was 0.33 eV (29% of the mean size) in rev-vdW-DF2, 0.49 (43%) in r²SCAN+rVV10, 0.33 (29%) in optB88-vdW and 0.29 (25%) in RPBE. In rev-vdW-DF2, all of them were too strong. RPBE's error is mostly that of NH₃ and two alkanes, which it binds too weakly or not at all. In rev-vdW-DF2, 7 differences between them of over 0.2 eV (0.61 on average) were 25% off, and 100% had the right sign. So rev-vdW-DF2 missed our pass mark (0.2 eV and 25%, with differences under 50% off and 85% right in sign). Trends between faces are barely tested. No measured case had a halogen, a precursor or a large ligand, or was on Mo or a compound.", "A random 75 early fragments were searched again, about three times as hard and from another seed. In rev-vdW-DF2 that found a state over 0.1 eV lower (3% of a mean formation energy) in 6 of them, by at most 0.8 eV. The larger ones among them had had about 50 to 65 starts on PET-MAD, where later ones have 112."], "first_starts_that_became_something_else_on_PET-MAD": {"CH2CCHCH* + H*": 6, "CHCHCHCH* + H*": 3, "CH2CHCHC* + H*": 2, "CH2CHCCH* + H*": 2}, "formation_energy_eV": {"reaction": "4 CH4(g) → CH2CHCHCH* + 5.5 H2(g)", "rev-vdW-DF2": 2.58, "r²SCAN+rVV10": 2.8, "optB88-vdW": 2.64, "RPBE": 4.21, "range": "1.63 eV, 53% of their mean size (0.22 eV without RPBE)", "signs": "agree"}, "in_rev-vdW-DF2": {"bonded": "C to 2 Rh; C to 1 Rh (×3)", "bonds_to_the_slab_Å": {"C1–Rh(s)": [2.01, 2.1], "C3–Rh(s)": [2.25], "C5–Rh(s)": [2.17], "C7–Rh(s)": [2.1]}, "own_bonds_Å": {"C1–H2": 1.1, "C1–C3": 1.43, "C3–H4": 1.1, "C3–C5": 1.46, "C5–H6": 1.1, "C5–C7": 1.46, "C7–H8": 1.1, "C7–H9": 1.1}, "bader_charge_e": -0.29, "bader_charges_e": {"C1": -0.23, "H2": 0.05, "C3": -0.08, "H4": 0.05, "C5": -0.08, "H6": 0.04, "C7": -0.11, "H8": 0.03, "H9": 0.04}, "work_function_eV": {"clean": 5.37, "with_it": 4.83}, "d_band_centre_of_the_bonded_atoms_when_clean_eV": -1.69, "largest_move_of_a_slab_atom_Å": 0.13, "wavenumbers_cm-1": "93 122 232 333 359 413 468 515 587 673 725 796 851 864 955 1026 1048 1115 1194 1324 1349 1389 2951 2961 2965 2999 3029", "poses_and_their_eV_above_it_on_the_structures_mesh": [["C to 2 Rh; C to 1 Rh (×3)", 0.0], ["C to 2 Rh (×2); C to 1 Rh (×2); H to 1 Rh", 0.08], ["C to 2 Rh; C to 1 Rh (×3)", 0.09], ["C to 2 Rh (×2); H to 1 Rh; C to 1 Rh (×2)", 0.13]], "structure_Å": "C1 0.00 0.00 1.63; H2 0.94 0.03 2.19; C3 -1.03 -0.87 2.10; H4 -0.73 -1.67 2.80; C5 -2.46 -0.60 2.05; H6 -3.09 -1.34 2.56; C7 -2.94 0.78 2.06; H8 -3.97 0.90 2.41; H9 -2.26 1.53 2.48; Rh(s) -0.13 -1.45 0.12; Rh(s) -0.15 1.30 0.10; Rh(s) -2.85 -1.37 0.06; Rh(s) -2.88 1.30 0.03"}, "run_times": ["a search for a fragment's poses with the learned potential PET-MAD (89 atoms): 625 s on 16 vCPUs (AMD EPYC).", "relaxations with a learned potential, and not DFT (89 atoms): 29 s on one shared H100.", "rev-vdW-DF2 relaxation of a slab, 6 runs (80 to 89 atoms): 67 to 166 s each on 16 vCPUs (AMD EPYC, Intel Xeon).", "rev-vdW-DF2 single point on a slab, with a search for lower electronic states, 4 runs (80 to 89 atoms): 26 to 531 s each on 16 vCPUs (AMD EPYC).", "r²SCAN+rVV10 single point on a slab, with a search for lower electronic states, 2 runs (80 to 89 atoms): 176 to 309 s each on 16 vCPUs (AMD EPYC, Intel Xeon).", "optB88-vdW single point on a slab, with a search for lower electronic states, 2 runs (80 to 89 atoms): 98 to 179 s each on 16 vCPUs (Intel Xeon).", "RPBE single point on a slab, with a search for lower electronic states, 2 runs (80 to 89 atoms): 41 to 57 s each on 16 vCPUs (Intel Xeon).", "rev-vdW-DF2 force constants of an adsorbate by finite differences in the DFT code, 2 runs (89 atoms): 826 to 1,166 s each on 16 vCPUs (AMD EPYC, Intel Xeon)."]}